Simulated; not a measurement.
{"formula": "CsVO2(SO4)", "space_group": "Pbcm", "property": "Bader charges", "method": {"name": "r²SCAN, with Bader's analysis of the density", "program": "our DFT code", "known_error": "In our tests on over 100 crystals, our DFT code's and VASP's mean charges of an element differed by 0.01 e in the median, and by about 0.3 e at most, in perchlorates, where our DFT code's match a calculation with all the electrons."}, "notes": ["Sites are numbered by element in the order of the structure's list, and are given only where an element's atoms differ by 0.05 e or more.", "A Bader charge is not an oxidation state: in a salt it's usually smaller, and in an alloy it also counts how the atoms share the space.", "Our own script averages the atoms' charges, and gives any maximum of the density on a bond between two like atoms of a non-metal or metalloid to those atoms.", "The remaining notes are on the crystal's structure and ground state.", "A measured crystal that otherwise matches it is reported with a distortion to a lower symmetry, which the calculated one lacks.", "In our tests on thirteen oxides of pentavalent V, the gap in r²SCAN was from 13% narrower than the measured one to 30% wider, and more often wider."], "values": {"mean_charges_e": {"Cs": 0.93, "V": 2.3, "S": 4.05, "O": -1.21}, "charges_of_unlike_sites_e": {"O1": -0.76, "O2": -1.41, "O3": -1.41, "O4": -1.03, "O5": -1.34}, "mean_basin_volumes_Å3": {"Cs": 36.1, "V": 7.1, "S": 3.6, "O": 16.7}}, "structure": {"cell": {"a": 5.128, "b": 17.496, "c": 6.567}, "sites": [["Cs", "4d", 0.0369, 0.0892, 0.25], ["V", "4c", 0.5524, 0.25, 0], ["S", "4d", 0.4343, 0.9044, 0.25], ["O", "4c", 0.8606, 0.25, 0], ["O", "4d", 0.1533, 0.9128, 0.25], ["O", "4d", 0.421, 0.475, 0.25], ["O", "4d", 0.4325, 0.2279, 0.25], ["O", "8e", 0.4827, 0.1424, 0.5646]], "relaxed_in": "r²SCAN", "starting_structure": "a measured one from the Crystallography Open Database"}, "ground_state": {"method": "r²SCAN", "program": "our DFT code", "energy_above_hull_meV_per_atom": 0, "magnetic_order": "none"}, "notes_on_the_results": {"notes": ["The remaining notes are on the crystal's structure and ground state.", "The crystal's relaxation began in space group Pbca with 72 atoms in the primitive cell, and ended within 0.03 Å of the higher symmetry of space group Pbcm."]}, "run_times": {"this_property": ["Our DFT code, r²SCAN single point with Bader charges (36 atoms, 72 k-points): 31 s on 16 vCPUs (Intel Xeon)."]}}